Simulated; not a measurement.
{"series": "On NiCl₂(10-14), one Ni atom takes one hfac after another", "what_changes": "their number", "about": "These values are gathered from the members' own records, and the series may have further members that aren't given here. A pair of members is compared in the methods that have both. The methods disagree on it if two put it in opposite orders, each by more than any stated margin, and it's otherwise too close to tell if one is within that margin. Signs are counted likewise. A percentage is null where the mean size is within the margin. Agreement between methods doesn't show that they're right.", "quantities": [{"quantity": "the energy to take up the last ligand from its acid, in eV", "methods_and_checks": ["A model of a step in thermal atomic layer etching. Materials and reagents are varied systematically, so this pair needn't be a known or workable etch. Each value is the energy of its equation's right side less the left, so a large positive one is a very unfavourable step. What isn't in square brackets is a gas. Each gas is the one written molecule, though some would condense or form dimers, as those of Al and Ga do strongly. Plane-wave PAW DFT, with no zero-point terms. Learned potentials proposed the structures, r²SCAN+rVV10 converged them, and any other method is a single point on those. RPBE has no dispersion term, so can put a state that dispersion binds, as it does a large adsorbed molecule, far too high. This sort missed our check against the temperatures at which chlorosilanes and TiCl₄ begin to etch fluoride powders, which tests only an order. Over 17 cases, the energy of an atom's whole removal from one flat face in r²SCAN+rVV10 put 28 of 38 like pairs (74%) in the measured order, where the mark was 75% and chance gives 50%. Those cases rest on seven slabs, and no other ligand or sort of surface was tested. With two or more ligands on the atom, one search alone can miss a far lower form. "], "members": [{"member": "1", "note": "[surface] + Hhfac → [Ni with 1 hfac] + HCl. hfac is hexafluoroacetylacetonate. HSE06-D3(BJ) is less sure here.", "r²SCAN+rVV10": 0.32, "HSE06-D3(BJ)": 0.54, "rev-vdW-DF2": 0.5, "RPBE": 1.04, "ωB97M-V": 0.3}, {"member": "2", "note": "[Ni with 1 hfac] + Hhfac → [Ni with 2 hfac] + HCl. With 2 hfac, a form with a ligand on a neighbouring atom may lie lower. hfac is hexafluoroacetylacetonate. HSE06-D3(BJ) is less sure here. Its own record lists a doubt.", "r²SCAN+rVV10": 0.05, "HSE06-D3(BJ)": 0.37, "rev-vdW-DF2": 0.34, "RPBE": 1.33, "ωB97M-V": 0.02}], "agreement": {"margin": 0.03, "all methods but RPBE": {"on_each_member's_sign": {"agree": 1, "disagree": 0, "too_close_to_tell": 1}, "on_each_pair's_order": {"agree": 1, "disagree": 0}}, "all methods": {"on_each_member's_sign": {"agree": 1, "disagree": 0, "too_close_to_tell": 1}, "on_each_pair's_order": {"agree": 0, "disagree": 1}}, "HSE06-D3(BJ) against r²SCAN+rVV10": {"on_each_member's_sign": {"agree": 2, "disagree": 0}, "on_each_pair's_order": {"agree": 1, "disagree": 0}, "mean_difference": 0.27, "mean_absolute_difference_as_percent_of_the_mean_size": 145.9, "mean_absolute_difference_in_changes_between_members_as_percent_of_their_mean_size": 37.0}, "rev-vdW-DF2 against r²SCAN+rVV10": {"on_each_member's_sign": {"agree": 2, "disagree": 0}, "on_each_pair's_order": {"agree": 1, "disagree": 0}, "mean_difference": 0.235, "mean_absolute_difference_as_percent_of_the_mean_size": 127.0, "mean_absolute_difference_in_changes_between_members_as_percent_of_their_mean_size": 40.7}, "ωB97M-V against r²SCAN+rVV10": {"on_each_member's_sign": {"agree": 1, "disagree": 0, "too_close_to_tell": 1}, "on_each_pair's_order": {"agree": 1, "disagree": 0}, "mean_difference": -0.025, "mean_absolute_difference_as_percent_of_the_mean_size": 13.5, "mean_absolute_difference_in_changes_between_members_as_percent_of_their_mean_size": 3.7}, "RPBE against r²SCAN+rVV10": {"on_each_member's_sign": {"agree": 2, "disagree": 0}, "on_each_pair's_order": {"agree": 0, "disagree": 1}, "mean_difference": 1.0, "mean_absolute_difference_as_percent_of_the_mean_size": 540.5, "mean_absolute_difference_in_changes_between_members_as_percent_of_their_mean_size": 207.4}}}, {"quantity": "the energy for the atom to leave with its ligands, in eV", "methods_and_checks": ["A model of a step in thermal atomic layer etching. Materials and reagents are varied systematically, so this pair needn't be a known or workable etch. Each value is the energy of its equation's right side less the left, so a large positive one is a very unfavourable step. What isn't in square brackets is a gas. Each gas is the one written molecule, though some would condense or form dimers, as those of Al and Ga do strongly. Plane-wave PAW DFT, with no zero-point terms. Learned potentials proposed the structures, r²SCAN+rVV10 converged them, and any other method is a single point on those. RPBE has no dispersion term, so can put a state that dispersion binds, as it does a large adsorbed molecule, far too high. This sort missed our check against the temperatures at which chlorosilanes and TiCl₄ begin to etch fluoride powders, which tests only an order. Over 17 cases, the energy of an atom's whole removal from one flat face in r²SCAN+rVV10 put 28 of 38 like pairs (74%) in the measured order, where the mark was 75% and chance gives 50%. Those cases rest on seven slabs, and no other ligand or sort of surface was tested. With two or more ligands on the atom, one search alone can miss a far lower form. "], "members": [{"member": "1", "note": "[Ni with 1 hfac] → [vacancy] + NiCl(hfac). HSE06-D3(BJ) is less sure here.", "r²SCAN+rVV10": 2.81, "HSE06-D3(BJ)": 2.53, "rev-vdW-DF2": 2.15, "RPBE": 0.38, "ωB97M-V": 2.88}, {"member": "2", "note": "[Ni with 2 hfac] → [vacancy] + Ni(hfac)₂. With 2 hfac, a form with a ligand on a neighbouring atom may lie lower. In r²SCAN+rVV10 another spin of Ni(hfac)₂ lies within 0.3 eV, which the other methods didn't calculate and may prefer. The Ni ion's spin changes, on which methods differ much. Its own record lists a doubt.", "r²SCAN+rVV10": 2.12, "HSE06-D3(BJ)": 1.91, "rev-vdW-DF2": 0.84, "RPBE": -1.45, "ωB97M-V": 2.5}], "agreement": {"margin": 0.03, "all methods but RPBE": {"on_each_member's_sign": {"agree": 2, "disagree": 0}, "on_each_pair's_order": {"agree": 1, "disagree": 0}}, "all methods": {"on_each_member's_sign": {"agree": 1, "disagree": 1}, "on_each_pair's_order": {"agree": 1, "disagree": 0}}, "HSE06-D3(BJ) against r²SCAN+rVV10": {"on_each_member's_sign": {"agree": 2, "disagree": 0}, "on_each_pair's_order": {"agree": 1, "disagree": 0}, "mean_difference": -0.245, "mean_absolute_difference_as_percent_of_the_mean_size": 9.9, "mean_absolute_difference_in_changes_between_members_as_percent_of_their_mean_size": 10.1}, "rev-vdW-DF2 against r²SCAN+rVV10": {"on_each_member's_sign": {"agree": 2, "disagree": 0}, "on_each_pair's_order": {"agree": 1, "disagree": 0}, "mean_difference": -0.97, "mean_absolute_difference_as_percent_of_the_mean_size": 39.4, "mean_absolute_difference_in_changes_between_members_as_percent_of_their_mean_size": 89.9}, "ωB97M-V against r²SCAN+rVV10": {"on_each_member's_sign": {"agree": 2, "disagree": 0}, "on_each_pair's_order": {"agree": 1, "disagree": 0}, "mean_difference": 0.225, "mean_absolute_difference_as_percent_of_the_mean_size": 9.1, "mean_absolute_difference_in_changes_between_members_as_percent_of_their_mean_size": 44.9}, "RPBE against r²SCAN+rVV10": {"on_each_member's_sign": {"agree": 1, "disagree": 1}, "on_each_pair's_order": {"agree": 1, "disagree": 0}, "mean_difference": -3.0, "mean_absolute_difference_as_percent_of_the_mean_size": 121.7, "mean_absolute_difference_in_changes_between_members_as_percent_of_their_mean_size": 165.2}}}, {"quantity": "the energy of the whole removal from this site, in eV", "methods_and_checks": ["A model of a step in thermal atomic layer etching. Materials and reagents are varied systematically, so this pair needn't be a known or workable etch. Each value is the energy of its equation's right side less the left, so a large positive one is a very unfavourable step. What isn't in square brackets is a gas. Each gas is the one written molecule, though some would condense or form dimers, as those of Al and Ga do strongly. Plane-wave PAW DFT, with no zero-point terms. Learned potentials proposed the structures, r²SCAN+rVV10 converged them, and any other method is a single point on those. RPBE has no dispersion term, so can put a state that dispersion binds, as it does a large adsorbed molecule, far too high. This sort missed our check against the temperatures at which chlorosilanes and TiCl₄ begin to etch fluoride powders, which tests only an order. Over 17 cases, the energy of an atom's whole removal from one flat face in r²SCAN+rVV10 put 28 of 38 like pairs (74%) in the measured order, where the mark was 75% and chance gives 50%. Those cases rest on seven slabs, and no other ligand or sort of surface was tested. With two or more ligands on the atom, one search alone can miss a far lower form. "], "members": [{"member": "1", "note": "[surface] + Hhfac → [vacancy] + NiCl(hfac) + HCl.", "r²SCAN+rVV10": 3.13, "HSE06-D3(BJ)": 3.07, "rev-vdW-DF2": 2.64, "RPBE": 1.42, "ωB97M-V": 3.19}, {"member": "2", "note": "[surface] + 2 Hhfac → [vacancy] + Ni(hfac)₂ + 2 HCl. In r²SCAN+rVV10 another spin of Ni(hfac)₂ lies within 0.3 eV, which the other methods didn't calculate and may prefer. The Ni ion's spin changes, on which methods differ much. Its own record lists a doubt.", "r²SCAN+rVV10": 2.49, "HSE06-D3(BJ)": 2.82, "rev-vdW-DF2": 1.68, "RPBE": 0.92, "ωB97M-V": 2.83}], "agreement": {"margin": 0.03, "all methods but RPBE": {"on_each_member's_sign": {"agree": 2, "disagree": 0}, "on_each_pair's_order": {"agree": 1, "disagree": 0}}, "all methods": {"on_each_member's_sign": {"agree": 2, "disagree": 0}, "on_each_pair's_order": {"agree": 1, "disagree": 0}}, "HSE06-D3(BJ) against r²SCAN+rVV10": {"on_each_member's_sign": {"agree": 2, "disagree": 0}, "on_each_pair's_order": {"agree": 1, "disagree": 0}, "mean_difference": 0.135, "mean_absolute_difference_as_percent_of_the_mean_size": 6.9, "mean_absolute_difference_in_changes_between_members_as_percent_of_their_mean_size": 60.9}, "rev-vdW-DF2 against r²SCAN+rVV10": {"on_each_member's_sign": {"agree": 2, "disagree": 0}, "on_each_pair's_order": {"agree": 1, "disagree": 0}, "mean_difference": -0.65, "mean_absolute_difference_as_percent_of_the_mean_size": 23.1, "mean_absolute_difference_in_changes_between_members_as_percent_of_their_mean_size": 50.0}, "ωB97M-V against r²SCAN+rVV10": {"on_each_member's_sign": {"agree": 2, "disagree": 0}, "on_each_pair's_order": {"agree": 1, "disagree": 0}, "mean_difference": 0.2, "mean_absolute_difference_as_percent_of_the_mean_size": 7.1, "mean_absolute_difference_in_changes_between_members_as_percent_of_their_mean_size": 43.7}, "RPBE against r²SCAN+rVV10": {"on_each_member's_sign": {"agree": 2, "disagree": 0}, "on_each_pair's_order": {"agree": 1, "disagree": 0}, "mean_difference": -1.64, "mean_absolute_difference_as_percent_of_the_mean_size": 58.4, "mean_absolute_difference_in_changes_between_members_as_percent_of_their_mean_size": 21.9}}}, {"quantity": "the energy of the whole removal from the bulk crystal, in eV", "methods_and_checks": ["A model of a step in thermal atomic layer etching. Materials and reagents are varied systematically, so this pair needn't be a known or workable etch. Each value is the energy of its equation's right side less the left, so a large positive one is a very unfavourable step. What isn't in square brackets is a gas. Each gas is the one written molecule, though some would condense or form dimers, as those of Al and Ga do strongly. Plane-wave PAW DFT, with no zero-point terms. Learned potentials proposed the structures, r²SCAN+rVV10 converged them, and any other method is a single point on those. RPBE has no dispersion term, so can put a state that dispersion binds, as it does a large adsorbed molecule, far too high. This sort missed our check against the temperatures at which chlorosilanes and TiCl₄ begin to etch fluoride powders, which tests only an order. Over 17 cases, the energy of an atom's whole removal from one flat face in r²SCAN+rVV10 put 28 of 38 like pairs (74%) in the measured order, where the mark was 75% and chance gives 50%. Those cases rest on seven slabs, and no other ligand or sort of surface was tested. With two or more ligands on the atom, one search alone can miss a far lower form. "], "members": [{"member": "1", "note": "[Ni's share of the crystal] + Hhfac → NiCl(hfac) + HCl.", "r²SCAN+rVV10": 2.32, "HSE06-D3(BJ)": 2.33, "rev-vdW-DF2": 1.92, "RPBE": 0.92, "ωB97M-V": 2.34}, {"member": "2", "note": "[Ni's share of the crystal] + 2 Hhfac → Ni(hfac)₂ + 2 HCl. In r²SCAN+rVV10 another spin of Ni(hfac)₂ lies within 0.3 eV, which the other methods didn't calculate and may prefer. The Ni ion's spin changes, on which methods differ much. Its own record lists a doubt.", "r²SCAN+rVV10": 1.68, "HSE06-D3(BJ)": 2.08, "rev-vdW-DF2": 0.96, "RPBE": 0.42, "ωB97M-V": 1.99}], "agreement": {"margin": 0.03, "all methods but RPBE": {"on_each_member's_sign": {"agree": 2, "disagree": 0}, "on_each_pair's_order": {"agree": 1, "disagree": 0}}, "all methods": {"on_each_member's_sign": {"agree": 2, "disagree": 0}, "on_each_pair's_order": {"agree": 1, "disagree": 0}}, "HSE06-D3(BJ) against r²SCAN+rVV10": {"on_each_member's_sign": {"agree": 2, "disagree": 0}, "on_each_pair's_order": {"agree": 1, "disagree": 0}, "mean_difference": 0.205, "mean_absolute_difference_as_percent_of_the_mean_size": 10.3, "mean_absolute_difference_in_changes_between_members_as_percent_of_their_mean_size": 60.9}, "rev-vdW-DF2 against r²SCAN+rVV10": {"on_each_member's_sign": {"agree": 2, "disagree": 0}, "on_each_pair's_order": {"agree": 1, "disagree": 0}, "mean_difference": -0.56, "mean_absolute_difference_as_percent_of_the_mean_size": 28.0, "mean_absolute_difference_in_changes_between_members_as_percent_of_their_mean_size": 50.0}, "ωB97M-V against r²SCAN+rVV10": {"on_each_member's_sign": {"agree": 2, "disagree": 0}, "on_each_pair's_order": {"agree": 1, "disagree": 0}, "mean_difference": 0.165, "mean_absolute_difference_as_percent_of_the_mean_size": 8.3, "mean_absolute_difference_in_changes_between_members_as_percent_of_their_mean_size": 45.3}, "RPBE against r²SCAN+rVV10": {"on_each_member's_sign": {"agree": 2, "disagree": 0}, "on_each_pair's_order": {"agree": 1, "disagree": 0}, "mean_difference": -1.33, "mean_absolute_difference_as_percent_of_the_mean_size": 66.5, "mean_absolute_difference_in_changes_between_members_as_percent_of_their_mean_size": 21.9}}}]}